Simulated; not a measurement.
{"material": "amorphous SiO₂/largely crystalline HfO₂ with an oxide layer of 75% Ac and 25% Gd", "family": "dipole layers between amorphous silica and largely crystalline hafnia", "design": {"dopant": "Gd", "codopant": "Ac", "share": 75}, "added_cations_1e14_per_cm2": {"Ac": 5.44, "Gd": 1.81}, "method": "Learned potentials made this structure. NEP89 quenched the two films, and PET-MAD relaxed them, and then, with every mass set to 25 u, melted the middle of the stack at 5000 K, held it at 3200 K for 4.5 ps, cooled it to 1400 K in 9 ps and then to 100 K, and relaxed it. r²SCAN in VASP at 420 eV (PAW, Γ point, dipole correction) then relaxed it for up to 12 steps, towards 0.12 eV/Å. Atoms tagged 0 stayed where the potentials put them, and those tagged 2 moved as one body. A threshold shift is the vacuum step of a blank, which is the same stack with a layer of HfO₂, less this stack's. The learned potential is poor for open 4f shells, so it melted Y in place of Gd, and only the DFT relaxation tells the two apart. There Gd is trivalent, with its 4f electrons held in the core, so their levels are left out of the gap. Our DFT code has no PAW file of Eu, Gd or Yb with 4f in the core, so VASP calculated these cells. The undoped ones are our DFT code's.", "check_against_measurements": "This method missed its check: for six elements, differences between mean shifts were 0.32 V off, where 0.25 was allowed and predicting no change gives 0.44. That supports a large change's direction, and not its size. The other quantities are unchecked. No measured shift was compared for Ac. Measured with Gd alone, in other stacks: about −0.35 V from a cap of unknown dose, though +0.11 V without the gate's silicon overlayer (Caraveo-Frescas et al., Applied Physics Letters, 2012).", "limits": "There is no silicon channel, gate metal or fixed charge, and the layer was put at the interface by hand. The potentials have no explicit long-range electrostatics. PET-MAD's energies favour large dipoles more than r²SCAN's do, so it probably exaggerates differences between layers. The slab's free faces can set its gap. The melt's height is fixed by an assumed volume for each oxide, which the added thickness mostly repeats.", "note": "This is one small glass. Its step scatters from glass to glass by 0.6 to 1.2 V, depending on the layer, so only the mean of many is a prediction. A state's shares are of its weight inside VASP's PAW spheres, and another division would give other shares.", "zero_of_the_shifts": "The blank only adds HfO₂ to HfO₂, which should shift nothing, yet its vacuum step lies 0.26 ± 0.05 V from that of the stack with no layer, for an unknown cause. So the zero of these shifts is unsure by about that much, and those from the blank were mostly more negative than the measured ones.", "threshold_shift_of_all_cells_V": {"mean": -0.62, "standard_error": 0.065, "cells": 128, "mean_from_the_stack_with_no_layer": -0.355}, "r2SCAN": {"vacuum_step_hafnia_less_silica_eV": -1.09, "slab_gap_eV": 3.934, "highest_filled_state_shares": {"O": 0.89, "Si": 0.0, "Hf": 0.01, "Ac": 0.09, "Gd": 0.01}, "lowest_empty_state_shares": {"O": 0.14, "Si": 0.0, "Hf": 0.84, "Ac": 0.01, "Gd": 0.0}, "threshold_shift_V": -0.732, "largest_force_left_eV_per_angstrom": 0.267, "dopants": {"Ac": {"effective_coordination_number": 5.73, "oxygen_bond_angstrom": 2.539, "share_of_its_oxygens_on_Si": 0.38, "share_of_its_oxygens_on_Hf": 0.62}, "Gd": {"effective_coordination_number": 5.95, "oxygen_bond_angstrom": 2.323, "share_of_its_oxygens_on_Si": 0.11, "share_of_its_oxygens_on_Hf": 0.78}}, "Si_O_Si_bridges": 41, "oxygens_on_one_Si": 13, "O_O_bonds": 0}, "structure_from_the_learned_potentials": {"cell_angstrom": [10.5, 10.5, 30.0], "elements": "O O Si O O O O O O Si Si Si Si O O Si O Si O O O Si Si O O Si O O Si O O O O Si O Si Si O O Si O O O O O O O O Si O O O Si O O O O Si Si Si Si O Si Si O O O O O Si O O Hf O O Hf O Hf Hf O O O Hf Hf O O Hf O Hf O Hf O O O Hf O Hf O O O O O Hf O O O O O O O O O O O O O O O O Hf O O Hf Hf O O O Hf O O Hf Hf O O O Hf O O Hf Hf O Hf Hf Hf O O Ac O O Ac Gd Ac O Ac Ac O Gd O O Ac O O O O", "tags": "11001001010010001110111011101010100111100110100101100101011000010011101021212121212121112222221211111221222211121111211111121122221122221221212211111111111111111111", "positions_angstrom": [[1.57, 2.518, 13.082], [4.506, 8.542, 10.094], [0.344, 5.976, 6.342], [9.718, 9.804, 5.531], [2.961, 2.099, 8.833], [4.152, 6.838, 8.029], [7.251, 0.693, 5.415], [7.465, 4.76, 11.832], [0.529, 8.757, 7.649], [6.336, 1.143, 10.951], [0.458, 9.596, 9.022], [3.5, 6.407, 6.602], [9.712, 4.846, 16.002], [6.832, 5.11, 6.892], [0.654, 3.058, 8.074], [5.507, 4.121, 6.761], [6.824, 0.017, 9.874], [9.471, 8.284, 11.22], [7.839, 5.54, 9.279], [6.113, 8.684, 8.035], [1.064, 2.256, 10.615], [4.202, 3.012, 9.401], [7.349, 5.964, 10.75], [4.323, 5.068, 6.145], [0.387, 7.498, 11.505], [1.845, 8.19, 11.319], [1.372, 4.7, 11.588], [5.189, 3.599, 8.269], [1.351, 2.014, 9.049], [5.562, 2.706, 5.889], [10.474, 3.858, 14.991], [8.28, 10.356, 7.618], [5.788, 0.495, 12.296], [6.818, 10.139, 8.302], [4.544, 0.043, 5.499], [0.743, 3.217, 11.889], [2.944, 5.072, 11.48], [5.766, 6.366, 10.748], [9.631, 9.129, 9.838], [5.759, 1.071, 6.052], [3.595, 9.379, 7.649], [8.251, 7.236, 11.192], [8.108, 4.731, 15.773], [9.48, 6.137, 7.272], [5.005, 2.029, 10.425], [8.721, 3.647, 7.622], [3.735, 7.748, 5.64], [1.727, 9.075, 9.945], [0.486, 8.895, 6.015], [7.552, 2.201, 11.126], [9.226, 9.384, 12.358], [1.92, 6.02, 6.82], [4.563, 8.34, 8.453], [8.418, 1.194, 18.792], [1.916, 9.595, 5.57], [3.551, 4.283, 10.194], [0.292, 7.362, 5.446], [4.731, 7.477, 11.33], [9.201, 9.665, 13.945], [8.717, 0.44, 6.147], [3.476, 9.358, 6.021], [0.119, 4.393, 5.863], [10.071, 3.192, 6.858], [8.068, 3.266, 12.232], [9.642, 1.796, 6.145], [0.574, 0.648, 8.645], [3.03, 6.822, 11.204], [2.383, 9.104, 12.481], [7.992, 8.785, 14.666], [8.234, 5.179, 7.759], [9.671, 3.363, 12.121], [5.866, 0.78, 7.648], [6.614, 5.862, 23.058], [6.631, 6.698, 20.827], [4.865, 6.975, 22.767], [1.88, 3.066, 15.067], [6.612, 4.489, 24.53], [6.571, 0.027, 18.915], [1.366, 3.198, 24.158], [5.015, 5.994, 16.117], [3.115, 4.489, 24.529], [6.035, 2.978, 16.413], [8.365, 8.448, 24.154], [3.365, 10.388, 19.381], [1.367, 9.704, 22.572], [6.85, 3.595, 19.82], [8.174, 2.332, 20.547], [7.338, 7.544, 16.889], [3.113, 5.862, 23.056], [3.114, 9.739, 24.53], [10.115, 0.615, 23.054], [10.114, 4.492, 24.531], [3.115, 2.048, 24.585], [6.615, 7.298, 24.583], [1.477, 7.304, 20.564], [1.366, 4.453, 22.574], [0.145, 4.846, 19.154], [9.953, 3.342, 20.301], [9.06, 0.7, 14.281], [3.068, 1.311, 20.936], [2.549, 4.468, 16.38], [8.363, 4.453, 22.576], [8.365, 3.198, 24.158], [3.218, 10.18, 17.5], [10.115, 2.05, 24.582], [3.114, 7.298, 24.581], [4.865, 1.727, 22.768], [10.115, 7.301, 24.582], [1.278, 0.576, 19.211], [7.451, 2.975, 13.682], [10.378, 8.549, 20.313], [8.363, 9.703, 22.57], [10.159, 6.387, 16.091], [6.732, 0.927, 20.877], [8.039, 9.093, 19.443], [10.276, 6.066, 20.963], [8.364, 6.978, 22.767], [3.178, 6.122, 21.018], [2.898, 7.736, 16.192], [9.119, 8.06, 16.262], [1.91, 3.632, 19.567], [2.94, 8.619, 20.314], [9.88, 10.17, 19.214], [6.614, 0.612, 23.058], [9.946, 0.898, 20.967], [5.194, 9.139, 19.45], [10.114, 9.741, 24.524], [1.366, 8.448, 24.154], [4.864, 9.7, 22.573], [1.366, 1.73, 22.767], [8.57, 7.386, 20.436], [1.158, 2.08, 20.56], [4.866, 4.451, 22.572], [6.615, 2.048, 24.584], [6.615, 9.739, 24.529], [4.865, 8.446, 24.157], [6.394, 0.093, 16.9], [8.364, 1.729, 22.767], [3.114, 0.613, 23.058], [3.24, 6.126, 17.157], [1.364, 6.978, 22.766], [4.744, 7.383, 20.407], [10.114, 5.864, 23.058], [4.866, 3.197, 24.156], [1.542, 6.349, 18.793], [3.78, 4.833, 12.786], [8.243, 2.057, 15.914], [4.594, 6.15, 18.828], [3.924, 10.221, 14.873], [4.483, 3.333, 20.287], [4.494, 1.296, 16.446], [6.837, 5.343, 17.772], [10.168, 9.379, 17.392], [5.487, 4.303, 14.346], [5.513, 8.409, 15.21], [8.888, 6.183, 18.934], [1.811, 9.64, 15.902], [1.671, 1.384, 15.926], [10.455, 8.986, 14.757], [3.516, 0.701, 12.744], [4.828, 1.307, 18.863], [9.914, 4.09, 17.474], [5.058, 7.874, 12.814], [3.865, 2.529, 14.606]]}, "structure_after_r2SCAN": {"cell_angstrom": [10.5, 10.5, 30.0], "elements": "O O Si O O O O O O Si Si Si Si O O Si O Si O O O Si Si O O Si O O Si O O O O Si O Si Si O O Si O O O O O O O O Si O O O Si O O O O Si Si Si Si O Si Si O O O O O Si O O Hf O O Hf O Hf Hf O O O Hf Hf O O Hf O Hf O Hf O O O Hf O Hf O O O O O Hf O O O O O O O O O O O O O O O O Hf O O Hf Hf O O O Hf O O Hf Hf O O O Hf O O Hf Hf O Hf Hf Hf O O Ac O O Ac Gd Ac O Ac Ac O Gd O O Ac O O O O", "tags": "11001001010010001110111011101010100111100110100101100101011000010011101021212121212121112222221211111221222211121111211111121122221122221221212211111111111111111111", "positions_angstrom": [[1.576, 2.615, 13.028], [4.487, 8.576, 10.075], [0.344, 5.976, 6.342], [9.718, 9.804, 5.531], [2.958, 2.115, 8.85], [4.152, 6.838, 8.029], [7.251, 0.693, 5.415], [7.411, 4.786, 11.788], [0.529, 8.757, 7.649], [6.372, 1.158, 10.938], [0.458, 9.596, 9.022], [3.5, 6.407, 6.602], [9.75, 4.95, 15.889], [6.832, 5.11, 6.892], [0.654, 3.058, 8.074], [5.507, 4.121, 6.761], [6.83, 0.017, 9.865], [9.447, 8.327, 11.223], [7.858, 5.561, 9.27], [6.113, 8.684, 8.035], [1.027, 2.26, 10.604], [4.207, 3.026, 9.412], [7.33, 6.006, 10.723], [4.323, 5.068, 6.145], [0.366, 7.557, 11.543], [1.829, 8.238, 11.35], [1.332, 4.748, 11.453], [5.189, 3.599, 8.269], [1.345, 2.015, 9.054], [5.562, 2.706, 5.889], [10.608, 4.02, 14.904], [8.28, 10.356, 7.618], [5.853, 0.524, 12.293], [6.818, 10.139, 8.302], [4.544, 0.043, 5.499], [0.716, 3.276, 11.842], [2.904, 5.132, 11.442], [5.751, 6.409, 10.657], [9.621, 9.115, 9.807], [5.759, 1.071, 6.052], [3.595, 9.379, 7.649], [8.235, 7.262, 11.198], [8.156, 4.8, 15.615], [9.48, 6.137, 7.272], [5.023, 2.036, 10.413], [8.721, 3.647, 7.622], [3.735, 7.748, 5.64], [1.718, 9.091, 9.949], [0.486, 8.895, 6.015], [7.58, 2.234, 11.041], [9.188, 9.477, 12.303], [1.92, 6.02, 6.82], [4.563, 8.34, 8.453], [8.444, 1.313, 18.686], [1.916, 9.595, 5.57], [3.578, 4.304, 10.205], [0.292, 7.362, 5.446], [4.72, 7.5, 11.296], [9.274, 9.834, 13.88], [8.717, 0.44, 6.147], [3.476, 9.358, 6.021], [0.119, 4.393, 5.863], [10.071, 3.192, 6.858], [8.049, 3.298, 12.174], [9.642, 1.796, 6.145], [0.574, 0.648, 8.645], [3.006, 6.871, 11.165], [2.382, 9.159, 12.497], [8.023, 9.077, 14.657], [8.234, 5.179, 7.759], [9.647, 3.445, 12.064], [5.866, 0.78, 7.648], [6.646, 6.071, 22.926], [6.668, 6.852, 20.725], [4.897, 7.185, 22.635], [1.981, 3.209, 14.973], [6.644, 4.698, 24.398], [6.592, 0.165, 18.82], [1.398, 3.408, 24.026], [5.062, 6.178, 16.033], [3.148, 4.699, 24.397], [6.002, 3.189, 16.391], [8.397, 8.658, 24.022], [3.397, 10.493, 19.28], [1.399, 9.913, 22.44], [6.919, 3.737, 19.728], [8.232, 2.461, 20.41], [7.407, 7.668, 16.788], [3.146, 6.071, 22.924], [3.146, 9.948, 24.398], [10.147, 0.825, 22.922], [10.147, 4.701, 24.399], [3.147, 2.258, 24.453], [6.647, 7.508, 24.451], [1.512, 7.415, 20.414], [1.398, 4.662, 22.442], [0.162, 4.967, 19.033], [9.996, 3.473, 20.196], [9.337, 0.886, 14.194], [3.079, 1.437, 20.833], [2.697, 4.589, 16.237], [8.395, 4.663, 22.444], [8.397, 3.407, 24.026], [3.252, 10.237, 17.429], [10.147, 2.26, 24.45], [3.146, 7.507, 24.449], [4.897, 1.936, 22.636], [10.147, 7.511, 24.45], [1.299, 0.681, 19.1], [7.409, 2.976, 13.602], [10.412, 8.668, 20.184], [8.395, 9.912, 22.438], [10.176, 6.499, 16.017], [6.751, 1.109, 20.776], [8.062, 9.238, 19.367], [10.318, 6.21, 20.852], [8.396, 7.187, 22.635], [3.204, 6.28, 20.908], [2.917, 7.856, 16.115], [9.173, 8.189, 16.157], [1.933, 3.733, 19.425], [2.969, 8.732, 20.201], [9.904, 10.283, 19.107], [6.646, 0.822, 22.926], [9.976, 1.041, 20.851], [5.233, 9.274, 19.371], [10.146, 9.951, 24.392], [1.398, 8.658, 24.022], [4.896, 9.909, 22.441], [1.398, 1.939, 22.635], [8.607, 7.516, 20.302], [1.191, 2.194, 20.404], [4.898, 4.66, 22.44], [6.648, 2.258, 24.452], [6.647, 9.949, 24.397], [4.897, 8.655, 24.025], [6.42, 0.259, 16.833], [8.396, 1.939, 22.635], [3.146, 0.822, 22.926], [3.304, 6.253, 17.046], [1.396, 7.188, 22.634], [4.776, 7.514, 20.277], [10.146, 6.073, 22.926], [4.898, 3.407, 24.024], [1.566, 6.449, 18.668], [3.684, 4.942, 12.786], [8.196, 2.128, 15.828], [4.625, 6.311, 18.717], [3.94, 10.347, 14.798], [4.55, 3.432, 20.195], [4.44, 1.469, 16.357], [6.873, 5.435, 17.656], [10.175, 9.506, 17.305], [5.516, 4.465, 14.279], [5.566, 8.556, 15.164], [8.935, 6.304, 18.834], [1.896, 9.76, 15.722], [1.909, 1.574, 15.934], [10.486, 9.028, 14.64], [3.544, 0.825, 12.656], [4.846, 1.405, 18.783], [9.918, 4.195, 17.379], [5.082, 7.864, 12.776], [3.921, 2.641, 14.437]]}, "run_times": ["melt and quench of 2 cells with the learned potential PET-MAD, 64 runs (164 atoms): 2,941 to 5,178 s each on 4 vCPUs (AMD EPYC, Intel Xeon).", "r²SCAN relaxation in VASP, 128 runs (164 atoms): 1,108 to 4,688 s each on 16 vCPUs (AMD EPYC, Intel Xeon).", "HSE06 single point in VASP, 4 runs (164 atoms): 1,620 to 2,258 s each on 16 vCPUs (AMD EPYC, Intel Xeon)."]}